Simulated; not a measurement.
{"formula": "PdB2O4", "space_group": "I-42d", "property": "point defect", "of": {"defect": "C on O's site", "site": ["O", "16e", 0.0698, 0.6625, 0.248]}, "method": {"name": "HSE06 supercell at one k-point, with the atoms held where r²SCAN left them after a search in PBEsol, and corrected for its size", "program": "VASP 6.6.1, with our DFT code for the band gap and the permittivities, and pydefect 0.10.1 for the correction"}, "notes": ["VASP then ran HSE06 on one of the defect's structures and on the perfect cell, with the atoms held. Those are the states that were stable in r²SCAN or might become so, and the hybrid hasn't tested any other charge. The valence-band top is the perfect cell's highest level, moved by r²SCAN's step from its k-point to the true top, and the gap of 2.9 eV is HSE06's by our DFT code.", "Only the nearest neighbours are listed, so longer bonds may be left out.", "In such a compound of Pd, HSE06's gap may be too wide as well as too narrow, and the levels' depths err with it.", "The remaining notes are on the crystal's structure and ground state.", "In our tests on compounds of Rh, Ir, Pd, Pt or Au with oxygen or a halogen, the gap in r²SCAN was typically 30 to 50% narrower than HSE06's, which may itself be too wide."], "structure": {"cell": {"a": 11.685, "c": 5.709}, "sites": [["Pd", "4a", 0, 0, 0], ["Pd", "8d", 0.4196, 0.25, 0.125], ["B", "8d", 0.9992, 0.25, 0.125], ["B", "16e", 0.1483, 0.6846, 0.4465], ["O", "8d", 0.2487, 0.25, 0.125], ["O", "8d", 0.5893, 0.25, 0.125], ["O", "16e", 0.0698, 0.6625, 0.248], ["O", "16e", 0.0736, 0.1872, 0.2913]], "relaxed_in": "r²SCAN", "starting_structure": "a measured one from the Crystallography Open Database"}, "values": {"host_band_gap_eV": 2.92, "stable_charges": [0], "further_charges_may_be_stable": true, "transition_levels": []}, "ground_state": {"method": "r²SCAN", "program": "our DFT code", "energy_above_hull_meV_per_atom": 0, "magnetic_order": "none"}, "notes_on_the_results": {"notes": ["Charges from 0 to −2 were calculated, in a supercell of 126 atoms whose images lie 11.7 Å apart. There, at one mean-value k-point, away from Γ, VASP relaxed ten defect structures with PBEsol, and then, with r²SCAN, the best at each charge that the defect held. A relaxation stops, often at its first step in the second functional, once it is predicted to gain under 4 meV more in the first or 8 meV in the second, and that gain is counted. One that runs out of steps may have up to 50 meV left. The size correction (after Kumagai and Oba) uses a static permittivity of 6.3 to 6.5 by axis. Of three sites it is on the one that is lowest at a charge of −2, by 0.43 and 0.72 eV in PBEsol. Its other charges were started only there, and on another site its levels may differ. Of the four sites that O has, only three were calculated.", "The defect is neutral at every Fermi level, with no level found in the gap. No positive state was found to be stable in the gap. No negative state was found to be stable in the gap.", "Counting from the valence-band top, the study from r²SCAN's energies, in the same gap, has no level in the gap.", "At a charge of 0, it has 2 B at 1.60 Å and 1 Pd at 1.85 Å, where O had 2 B at 1.48 Å and 1 Pd at 2.07 Å.", "No run was made at a positive charge, since the search stops where PBEsol shows no level of the defect's own for more holes, so such a state isn't ruled out."], "on_the_method": {"known_error": "Only two deep acceptors' levels were checked, which were 0.06 and 0.13 eV deeper than measured."}}, "run_times": {"this_property": ["Our DFT code, r²SCAN single point (42 atoms, 24 k-points): 22 s on 4 vCPUs (Intel Xeon).", "Our DFT code, HSE06 single point with band energies (42 atoms, 45 k-points, bands at 2 k-points): 4.4 min on 16 vCPUs (Intel Xeon).", "Our DFT code, r²SCAN single point with band energies (42 atoms, 45 k-points, bands at 4 k-points): 27 s on 4 vCPUs (Intel Xeon).", "Our DFT code, r²SCAN DFPT Γ-point phonons, permittivity and Born charges with their ground state (42 atoms, 81 k-points, further k-points of its own for the field's response): 5.7 min on 16 vCPUs (AMD EPYC).", "pydefect, finite-size charge corrections, 7 runs: 2 to 3 s each on 4 vCPUs, summing to 18 s.", "Its runs, timed or not, include those on the perfect crystal, and the semilocal search for the defect's structures."]}}